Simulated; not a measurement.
{"formula": "BaPuAu2Sn2", "space_group": "P-3m1", "property": "magnetic ground state among collinear orders", "method": {"name": "r²SCAN", "program": "dft", "known_error": "On compounds of Ce, Yb and the actinides in our tests, it told rightly whether a magnet has a net moment or is an antiferromagnet in 29 of 41, and gave moments to 30 of 43 that have no magnetic order."}, "notes": ["The moments are spins alone, and a site's is that within a sphere whose radius is about 0.4 of its atom's shortest bond.", "The values with spin–orbit coupling rest on a further run, with no atom moved and the spins started along c. All the others leave it out. A small change in an actinide's spin doesn't show that the coupling matters little.", "A partly filled 5f shell has several states in r²SCAN, and a calculation can end in one that is up to 0.1 eV per atom above the lowest, with another gap and another ranking of the magnetic orders. In our tests, r²SCAN's volumes for metals with moments on plutonium ran from 6% too small to 10% too large.", "The moments on plutonium are the spins alone, without the orbital moment, which opposes the spin and is usually as large or larger. The real moments on plutonium, and their order, may be quite different, and in many such metals they vanish. With five 5f electrons plutonium's real moment is about 1 μB at most, and with six it is zero, so a larger spin here doesn't mean a larger real moment.", "The fillings of the 5f orbitals in these states weren't compared, so some of the difference between them may not be a coupling of the spins.", "DFT can miss strong correlation in the 5f bands of plutonium, so the real states at the Fermi level may be quite different.", "r²SCAN can give a metal moments that are too large, or that the real one lacks, and can choose the wrong order."], "caution": "Some of these results are doubtful; see the notes after them.", "structure": {"cell": {"a": 4.824, "c": 8.261}, "sites": [["Ba", "1a", 0, 0, 0], ["Pu", "1b", 0, 0, 0.5], ["Au", "2d", "1/3", "2/3", 0.3047], ["Sn", "2d", "1/3", "2/3", 0.7065]], "relaxed_in": "r²SCAN", "starting_structure": "a calculated one from the Alexandria database"}, "values": {"magnetic_order": "antiferromagnetic", "kind_of_order_is_decided_in_this_method": true, "net_moment_μB_per_formula_unit": 0.0, "site_moments_μB": {"Pu": [5.09, -5.09]}, "with_spin_orbit": {"sizes_of_spin_moments_μB": {"Pu": 4.86}}, "without_it_on_the_same_k_points": {"sizes_of_spin_moments_μB": {"Pu": 5.08}}, "list_of_orders": [{"order": "the ground state's order (spins opposed in 2/3 of the Pu–Pu pairs at 4.83 Å and none at 8.26 Å)", "energy_meV_per_magnetic_atom": -47}, {"order": "spins opposed in 2/3 of the Pu–Pu pairs at 4.83 Å and all at 8.26 Å", "energy_meV_per_magnetic_atom": -46}, {"order": "parallel spins", "energy_meV_per_magnetic_atom": 0}, {"order": "spins opposed in none of the Pu–Pu pairs at 4.83 Å and all at 8.26 Å", "energy_meV_per_magnetic_atom": 162}]}, "ground_state": {"method": "r²SCAN", "program": "dft", "energy_above_hull_meV_per_atom": 0}, "notes_on_the_results": {"notes": ["By their coarse meshes of k-points, the list's energies can be several meV off.", "Spins are opposed in 2/3 of the Pu–Pu pairs at 4.82 Å. The spins form alternating (100) layers, 4.2 Å apart.", "This is the lowest state found from four collinear starts. The list's distances and energies, per Pu, are from rougher runs with fewer k-points, on the structure relaxed from parallel spins. With the two compared states relaxed and with the full k-points, this state lies 50 meV per Pu below parallel spins."]}}